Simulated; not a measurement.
{"formula": "Ca2MgS3", "space_group": "Immm", "property": "refractive index and optical absorption", "method": {"name": "r²SCAN by independent particles, moved to HSE06's gap, without excitons, local fields, phonons or spin–orbit coupling", "program": "dft", "known_error": "In our tests on 54 crystals with direct gaps over 1.2 eV, it missed the refractive index measured below the gap by 3% on average, while Abbe numbers were about a quarter too high, and absorption near the edge was often only half the measured."}, "notes": ["The onsets share the error of HSE06's gap. In our tests on 150 semiconductors to which it gave 1 to 4 eV, HSE06 missed the measured gap by 0.3 eV on average, and was up to about 1 eV too narrow in ionic ones.", "Coordinates of k are in the reciprocal axes of the conventional cell.", "The remaining notes are on the crystal's structure and ground state.", "The gap in r²SCAN is typically 20 to 30% too narrow, by our tests."], "caution": "The crystal's structure or ground state is in some doubt; see the notes after the results.", "structure": {"cell": {"a": 3.899, "b": 5.594, "c": 11.725}, "sites": [["Ca", "4i", 0, 0, 0.3325], ["Mg", "2a", 0, 0, 0], ["S", "2d", 0.5, 0, 0.5], ["S", "4j", 0.5, 0, 0.1548]], "relaxed_in": "r²SCAN", "starting_structure": "a calculated one from the Alexandria database"}, "values": {"refractive_index_at_long_wavelengths": 2.16, "electronic_permittivity": 4.67, "refractive_index_at_589_nm": 2.24, "birefringence_at_long_wavelengths": 0.004, "birefringence_at_589_nm": 0.006, "abbe_number": 22, "onset_of_direct_absorption_at_1_per_μm_eV": 4.62, "onset_above_band_gap_eV": 0.95, "onset_of_direct_absorption_at_10_per_μm_eV": 4.77, "direct_absorption_at_589_nm_per_μm": 0, "efficiency_of_an_ideal_solar_cell_0.5_μm_thick_by_direct_absorption_percent": 0.0}, "ground_state": {"method": "r²SCAN", "program": "dft", "energy_above_hull_meV_per_atom": 40, "magnetic_order": "none"}, "notes_on_the_results": {"notes": ["Every transition is moved up by 0.62 eV, which makes the least direct gap 4.28 eV, as in HSE06. The band gap in HSE06 is 3.66 eV, and without phonons nothing is absorbed between the two.", "The transition across r²SCAN's least direct gap, at a point near k = (0, 0, 0.84), is weak: its Kane energy 2|p|²/m is 0.14 eV, as a mean over polarisations (0.43 along a, 0.00 along b and 0.00 along c). The first transition at that point whose mean Kane energy is 1 eV or more lies 0.64 eV higher.", "Direct absorption that is under 1 per μm, but can still matter in a thick piece, begins at the least direct gap of 4.28 eV.", "Some polarisation reaches 1 per μm at 4.42 eV, and at 4.65 eV all of them do, a spread of 0.23 eV. By axis, it is first reached at 4.42 eV along a, 4.65 eV along b and 4.64 eV along c.", "Up to 11 eV, the mean ε₂, smoothed by 0.1 eV, has peaks of 7.4 at 5.7 eV and 8.7 at 8.2 eV.", "The remaining notes are on the crystal's structure and ground state.", "Another structure of this formula, one from OQMD in space group P-3m1, lies 13 meV per atom below the crystal."]}, "run_times": {"this_property": ["HSE06 single point with band energies, 2 runs (6 atoms, 48 k-points, bands at 1 k-point): 8 to 10 s each on 16 vCPUs (Intel Xeon).", "r²SCAN single point with independent-particle optics (6 atoms, 128 k-points, 59 bands, k·p interpolation between the k-points): 54 s on 4 vCPUs (Intel Xeon).", "r²SCAN single point with independent-particle optics (6 atoms, 128 k-points, 1 k-point for the optics, 24 empty bands): 11 s on 4 vCPUs (Intel Xeon).", "Together these used 9.1 vCPU-minutes."]}}